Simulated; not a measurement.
{"material": "amorphous Sn₅₅Zn₄₅ oxide", "nominal_atomic_percent": {"O": 60.78, "Sn": 21.57, "Zn": 17.65}, "how_its_cells_were_made": "The learned potential PET-MAD-S 1.6 cooled 6 melts of about 102 atoms (starting temperature 3200 to 3400 K) at 70 to 220 K/ps, with its pressure corrected to DFT's, to 45% of their starting temperature, and then to 300 K in a few ps. VASP, in r²SCAN+rVV10 without spin, then relaxed each glass's atoms and volume at 0 K. Springs kept the hot anions from pairing. So fast a quench leaves more disorder than a real glass has, and the composition may really crystallise or unmix.", "cell": "Number 6 of 6. One cell's values scatter about the glass's.", "atoms_in_the_cell": {"O": 62, "Sn": 22, "Zn": 18}, "structure": {"method": "A learned potential's quench, last relaxed in r²SCAN+rVV10 by our DFT code.", "cubic_cell_side_angstrom": 10.79, "positions_angstrom": {"O": [[0.31, 5.82, 2.81], [10.42, 2.48, 2.21], [4.4, 8.33, 3.29], [9.27, 6.42, 4.67], [2.34, 10.39, 7.11], [8.02, 4.83, 6.78], [0.94, 6.67, 9.89], [10.39, 3.32, 9.74], [5.08, 2.96, 8.15], [4.85, 0.46, 6.55], [6.03, 4.49, 0.56], [3.78, 3.85, 2.43], [1.35, 4.2, 1.22], [3.11, 0.14, 3.92], [7.07, 4.05, 4.19], [1.05, 4.83, 5.16], [0.54, 8.22, 7.49], [0.1, 0.68, 5.11], [7.31, 7.96, 2.67], [5.46, 5.89, 3.0], [8.76, 6.06, 9.82], [9.69, 9.11, 9.63], [5.19, 2.08, 3.96], [4.29, 0.24, 9.11], [1.95, 2.42, 3.85], [3.65, 9.58, 1.2], [5.46, 7.05, 0.48], [2.22, 2.48, 6.87], [8.72, 10.27, 1.46], [4.7, 1.37, 0.86], [2.13, 1.29, 1.42], [6.74, 9.73, 4.89], [4.65, 4.53, 5.81], [3.53, 8.26, 8.96], [1.46, 9.84, 10.22], [6.46, 9.48, 10.72], [7.46, 3.45, 9.3], [10.55, 7.85, 1.47], [0.8, 9.98, 2.43], [10.54, 0.76, 7.96], [9.74, 3.53, 4.32], [2.63, 5.98, 7.18], [3.99, 8.15, 6.19], [7.52, 0.73, 9.56], [9.42, 9.07, 4.34], [8.08, 1.11, 4.02], [6.17, 10.46, 2.42], [10.46, 5.54, 7.64], [9.94, 3.01, 6.95], [1.54, 8.08, 4.33], [8.41, 4.98, 2.19], [8.36, 10.4, 6.97], [10.37, 0.9, 0.01], [7.71, 2.18, 1.21], [8.48, 7.88, 7.71], [6.76, 7.02, 5.39], [6.1, 8.91, 8.06], [3.71, 5.09, 10.13], [2.13, 1.87, 9.66], [2.8, 6.77, 1.61], [5.7, 6.05, 8.34], [7.3, 2.0, 6.38]], "Sn": [[10.54, 7.6, 3.56], [4.36, 5.48, 1.31], [7.98, 9.89, 3.22], [6.59, 0.6, 0.67], [3.62, 1.83, 2.72], [5.52, 4.36, 9.44], [0.76, 3.93, 3.34], [0.82, 9.99, 8.33], [6.17, 0.85, 5.13], [7.37, 6.07, 3.64], [1.03, 6.21, 0.99], [2.65, 9.22, 2.98], [0.81, 2.47, 0.34], [10.1, 7.13, 8.76], [9.89, 4.79, 5.89], [7.81, 9.62, 8.81], [3.12, 0.28, 10.7], [8.36, 2.99, 2.94], [5.54, 8.62, 1.65], [9.38, 1.22, 6.26], [10.51, 9.8, 0.68], [4.2, 9.63, 7.6]], "Zn": [[2.6, 4.26, 6.26], [4.51, 6.27, 6.7], [8.85, 2.14, 10.3], [4.97, 4.2, 3.94], [2.73, 6.47, 9.05], [8.28, 8.66, 5.91], [5.31, 7.72, 9.5], [7.24, 6.49, 7.27], [6.49, 3.86, 6.14], [5.38, 8.27, 4.87], [1.99, 7.56, 6.21], [2.05, 0.97, 5.56], [6.7, 1.9, 8.24], [3.57, 1.79, 8.04], [0.46, 0.94, 3.24], [7.77, 5.38, 0.45], [9.04, 4.37, 8.62], [0.69, 2.52, 8.15]]}}, "density": {"method": "The volume that VASP's r²SCAN+rVV10 gave after the learned potential's quench.", "known_error": "It was 4% from the measured density (root mean square) in 45 oxide glasses and dense films.", "g_per_cm3": 6.32}, "thermal_conductivity": {"method": "Calculated by the harmonic theory of Allen and Feldman, in r²SCAN+rVV10 without spin, by our plane-wave PAW DFT code. That relaxed the cell's atoms again at its volume, to 0.003 eV/Å, and found its force constants by perturbation theory, at 500 eV and Γ. They were interpolated to 4×4×4 wavevectors, with the long-ranged forces of the Born charges. A mode's diffusivity sums its couplings to the others by the heat flux, and we gave that sum's delta function a Gaussian's standard deviation of 1 meV, which is four spacings of the lower half of the modes. The modes have Bose–Einstein statistics, and the structure is frozen at every temperature. Anharmonicity, the long free paths of sound waves, any electrons' heat and a film's interfaces are left out.", "known_error": "It usually reads low, and it failed its check on films. For about 55 bulk oxide glasses at room temperature, it gave a median 0.8 of the measured value, and 0.65 to 1.1 for eight in ten. About a quarter of those were measured as diffusivities, which we multiplied by our own heat capacities. For 19 oxide and nitride films the median was 0.8 too, but that range was 0.5 to 1.6, and it predicted the changes between one laboratory's films no better than assuming none. In–Zn and In–Ga–Zn oxides read 0.45 to 0.75, and no oxide of Hf or Zr could be checked. Other temperatures are nearly unchecked, and the cold values can be much lower still, as Si₃N₄'s was at 100 K.", "at_300_k_w_per_m_k": 0.807, "along_x_y_and_z_at_300_k_w_per_m_k": [0.763, 0.818, 0.839], "by_temperature_w_per_m_k": {"100 K": 0.45, "150 K": 0.592, "200 K": 0.691, "250 K": 0.759, "300 K": 0.807, "400 K": 0.865, "500 K": 0.897, "600 K": 0.916}}, "dielectric_response": {"method": "Perturbation theory in r²SCAN+rVV10 by our DFT code, on a shifted 2×2×2 mesh, with the ions' part from the harmonic modes at Γ. One soft mode can dominate that part in a cell.", "known_error": "These weren't themselves checked against measurements. In 356 oxide cells both constants were a median 2% above those of a method in VASP, whose static constant erred by about 25% against measured oxides. That one was 1.6 to 1.8 times too high for five of nine films with much La or Zr, and only 0.4 to 0.6 of the four highest measured constants, those of Nb₂O₅, SrTa₂O₆, LaLuO₃ and a bismuth borate.", "electronic_dielectric_constant": 4.34, "static_dielectric_constant": 14.3, "mean_born_charges_e": {"O": -2.08, "Sn": 4.05, "Zn": 2.2}}, "notes_on_the_results": {"remarks": ["1 of the 6 melts showed Bragg peaks at first, and ended amorphous only when cooled again, faster."]}, "run_times": ["r²SCAN+rVV10 relaxation, perturbation theory with a field and Allen–Feldman sums in our DFT code (102 atoms): 656 s on 16 vCPUs (AMD EPYC)."]}